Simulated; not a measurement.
{"material": "amorphous AlBO₃ on 4H-SiC", "family": "amorphous insulators on GaN and silicon carbide", "design": {"channel": "4H-SiC", "host": "Al", "guest": "B", "share": 0.5, "nitrogen": 0}, "what": "one periodic stack of amorphous AlBO₃ and 4H-SiC(0001), with two interfaces", "formula": "Al24B24C120H24O84Si120", "method": "Quenched from the melt with the learned potential PET-MAD, and partly relaxed in r²SCAN with the channel's inner planes held. The barriers use this stack's line-up, HSE06 edges for the channel, and dielectric-dependent PBE0 edges for the vibrating glass. The channel is two mirrored halves, whose backs are capped with hydrogen and face each other across a gap.", "check_against_measurements": {"summary": "Barriers for holes were compared with 18 photoemission values from three groups, mostly of simple oxides on GaN. A change of insulator within one group's values was 0.63 eV off, against 1.03 eV for predicting no change, but among the metal oxides alone it was hardly better than predicting no change. Barriers for electrons failed the same check (1.6 eV off, no better than no change), and oxynitrides, the interface's own dipole and the other properties are unchecked.", "properties": {"barrier for holes": {"bar": "missed, with an error in a change of 0.63 eV, where 0.5 was allowed and predicting no change gives 1.03", "least_change_taken_as_resolved": "0.65 eV"}}, "failed": {"barrier for electrons": "an error in a change of 1.63 eV, against a bar of 0.50 and 1.60 for predicting no change"}}, "known_limit": "Against 12 measured cases on GaN and SiC, ten of this method's conduction edges were within about 0.8 eV, as often high as low. MgO's was about 3 eV too low, and that of an oxide of Al and Ti 1.5 eV too high. So a change in the barrier for electrons between insulators was no better than predicting none.", "caveats": ["By our own rule, a cell is partly crystallised if its cations' strongest Bragg peak is over half a perfect crystal's. Glassy ones have 0.15 to 0.4 of it, and some lie between.", "The hybrid's gaps of these glasses can miss those of real films by about 2 eV either way. Silica's is 9.9 eV against a measured 8.9 (Afanas'ev and Stesmans, 2000), and MgO's barriers on GaN are 2.3 eV for holes and 0.1 for electrons, against a measured 1.2 and 2.8 (Supardan and colleagues, 2019)."], "against_photoemission": "This very pair wasn't compared. In the check's Al₂O₃ on 4H-SiC, the insulator's conduction edge over the channel's valence edge is 0.82 eV below one group's measured value, and the barrier for holes is 0.71 eV above one group's measured value. In the check's Al₂Hf₂O₇ on 4H-SiC, the insulator's conduction edge over the channel's valence edge is 0.24 eV below one group's measured value, and the barrier for holes is 1.01 eV above one group's measured value. This design may miss by another amount.", "quench_ps": 13.8, "partly_crystallised": false, "strongest_bragg_peak_of_the_cations": 0.214, "barriers_ev": {"electrons": 2.535, "holes": 2.807}, "r2scan_gap_at_one_k_point_ev": 2.277, "largest_force_left_ev_angstrom": 0.082, "structure_from_learned_potential": {"lattice_angstrom": [[9.228, 5.328, 0.0], [-9.228, 5.328, 0.0], [0.0, 0.0, 45.968]], "sites_fractional": [["Si", 0.9951, 0.5014, 0.5946], ["Si", 0.1723, 0.8397, 0.595], ["Si", 0.0014, 0.0009, 0.5953], ["Si", 0.1685, 0.3406, 0.5973], ["Si", 0.331, 0.669, 0.5955], ["Si", 0.3413, 0.173, 0.5967], ["Si", 0.5015, 0.5074, 0.5962], ["Si", 0.6688, 0.8471, 0.5966], ["Si", 0.493, 0.9997, 0.595], ["Si", 0.6709, 0.3409, 0.5943], ["Si", 0.8384, 0.6801, 0.596], ["Si", 0.8347, 0.1676, 0.5946], ["C", 0.1637, 0.668, 0.5822], ["C", 0.3339, 0.0056, 0.5809], ["C", 0.1701, 0.1716, 0.5845], ["C", 0.3346, 0.5037, 0.5821], ["C", 0.499, 0.8365, 0.5823], ["C", 0.5042, 0.3409, 0.5824], ["C", 0.6688, 0.6765, 0.5839], ["C", 0.8365, 0.0038, 0.5812], ["C", 0.6652, 0.1689, 0.583], ["C", 0.8329, 0.5084, 0.5819], ["C", 0.0051, 0.8379, 0.5815], ["C", 0.9997, 0.3362, 0.5824], ["Si", 0.166, 0.6667, 0.5412], ["Si", 0.3332, 0.001, 0.5407], ["Si", 0.1674, 0.1676, 0.5422], ["Si", 0.3336, 0.5004, 0.5414], ["Si", 0.4999, 0.8336, 0.5413], ["Si", 0.5005, 0.3346, 0.5413], ["Si", 0.6668, 0.6687, 0.5419], ["Si", 0.8338, 0.0002, 0.5409], ["Si", 0.6659, 0.1667, 0.5413], ["Si", 0.8332, 0.5019, 0.5409], ["Si", 0.001, 0.8339, 0.5409], ["Si", 0.0003, 0.3337, 0.5413], ["C", 0.1667, 0.5, 0.5278], ["C", 0.3333, 0.8333, 0.5278], ["C", 0.1667, 1.0, 0.5278], ["C", 0.3333, 0.3333, 0.5278], ["C", 0.5, 0.6667, 0.5278], ["C", 0.5, 0.1667, 0.5278], ["C", 0.6667, 0.5, 0.5278], ["C", 0.8333, 0.8333, 0.5278], ["C", 0.6667, 1.0, 0.5278], ["C", 0.8333, 0.3333, 0.5278], ["C", 0.0, 0.6667, 0.5278], ["C", 0.0, 0.1667, 0.5278], ["Si", 0.1667, 0.5, 0.4866], ["Si", 0.3333, 0.8333, 0.4866], ["Si", 0.1667, 1.0, 0.4866], ["Si", 0.3333, 0.3333, 0.4866], ["Si", 0.5, 0.6667, 0.4866], ["Si", 0.5, 0.1667, 0.4866], ["Si", 0.6667, 0.5, 0.4866], ["Si", 0.8333, 0.8333, 0.4866], ["Si", 0.6667, 1.0, 0.4866], ["Si", 0.8333, 0.3333, 0.4866], ["Si", 0.0, 0.6667, 0.4866], ["Si", 0.0, 0.1667, 0.4866], ["C", 0.1667, 0.6667, 0.4729], ["C", 0.3333, 0.0, 0.4729], ["C", 0.1667, 0.1667, 0.4729], ["C", 0.3333, 0.5, 0.4729], ["C", 0.5, 0.8333, 0.4729], ["C", 0.5, 0.3333, 0.4729], ["C", 0.6667, 0.6667, 0.4729], ["C", 0.8333, 0.0, 0.4729], ["C", 0.6667, 0.1667, 0.4729], ["C", 0.8333, 0.5, 0.4729], ["C", 0.0, 0.8333, 0.4729], ["C", 0.0, 0.3333, 0.4729], ["Si", 0.1667, 0.6667, 0.4318], ["Si", 0.3333, 0.0, 0.4318], ["Si", 0.1667, 0.1667, 0.4318], ["Si", 0.3333, 0.5, 0.4318], ["Si", 0.5, 0.8333, 0.4318], ["Si", 0.5, 0.3333, 0.4318], ["Si", 0.6667, 0.6667, 0.4318], ["Si", 0.8333, 0.0, 0.4318], ["Si", 0.6667, 0.1667, 0.4318], ["Si", 0.8333, 0.5, 0.4318], ["Si", 0.0, 0.8333, 0.4318], ["Si", 0.0, 0.3333, 0.4318], ["C", 1.0, 0.5, 0.4183], ["C", 0.1667, 0.8333, 0.4183], ["C", 0.0, 0.0, 0.4183], ["C", 0.1667, 0.3333, 0.4183], ["C", 0.3333, 0.6667, 0.4183], ["C", 0.3333, 0.1667, 0.4183], ["C", 0.5, 0.5, 0.4183], ["C", 0.6667, 0.8333, 0.4183], ["C", 0.5, 1.0, 0.4183], ["C", 0.6667, 0.3333, 0.4183], ["C", 0.8333, 0.6667, 0.4183], ["C", 0.8333, 0.1667, 0.4183], ["Si", 1.0, 0.5, 0.3771], ["Si", 0.1667, 0.8333, 0.3771], ["Si", 0.0, 0.0, 0.3771], ["Si", 0.1667, 0.3333, 0.3771], ["Si", 0.3333, 0.6667, 0.3771], ["Si", 0.3333, 0.1667, 0.3771], ["Si", 0.5, 0.5, 0.3771], ["Si", 0.6667, 0.8333, 0.3771], ["Si", 0.5, 1.0, 0.3771], ["Si", 0.6667, 0.3333, 0.3771], ["Si", 0.8333, 0.6667, 0.3771], ["Si", 0.8333, 0.1667, 0.3771], ["C", 0.1667, 0.6667, 0.3633], ["C", 0.3333, 0.0, 0.3633], ["C", 0.1667, 0.1667, 0.3633], ["C", 0.3333, 0.5, 0.3633], ["C", 0.5, 0.8333, 0.3633], ["C", 0.5, 0.3333, 0.3633], ["C", 0.6667, 0.6667, 0.3633], ["C", 0.8333, 0.0, 0.3633], ["C", 0.6667, 0.1667, 0.3633], ["C", 0.8333, 0.5, 0.3633], ["C", 0.0, 0.8333, 0.3633], ["C", 0.0, 0.3333, 0.3633], ["H", 0.1667, 0.6667, 0.3401], ["H", 0.3333, 0.0, 0.3401], ["H", 0.1667, 0.1667, 0.3401], ["H", 0.3333, 0.5, 0.3401], ["H", 0.5, 0.8333, 0.3401], ["H", 0.5, 0.3333, 0.3401], ["H", 0.6667, 0.6667, 0.3401], ["H", 0.8333, 0.0, 0.3401], ["H", 0.6667, 0.1667, 0.3401], ["H", 0.8333, 0.5, 0.3401], ["H", 0.0, 0.8333, 0.3401], ["H", 0.0, 0.3333, 0.3401], ["Si", 0.9952, 0.5001, 0.9985], ["Si", 0.1622, 0.8329, 0.9992], ["Si", 0.9873, 0.9902, 0.9991], ["Si", 0.1647, 0.3404, 0.9991], ["Si", 0.3299, 0.6645, 0.002], ["Si", 0.3339, 0.1694, 0.9993], ["Si", 0.4955, 0.4938, 0.0], ["Si", 0.6644, 0.8332, 0.001], ["Si", 0.4977, 0.0011, 0.9999], ["Si", 0.6682, 0.3326, 0.0005], ["Si", 0.8307, 0.6634, 0.0001], ["Si", 0.8314, 0.1663, 0.0005], ["C", 0.1631, 0.666, 0.0134], ["C", 0.33, 0.0007, 0.0128], ["C", 0.1606, 0.1655, 0.0104], ["C", 0.3324, 0.4982, 0.0145], ["C", 0.497, 0.8327, 0.0134], ["C", 0.5003, 0.3319, 0.014], ["C", 0.6623, 0.6634, 0.0128], ["C", 0.8305, 0.9995, 0.0144], ["C", 0.6653, 0.1663, 0.0146], ["C", 0.8311, 0.4992, 0.0142], ["C", 0.9956, 0.8314, 0.0139], ["C", 0.9984, 0.3349, 0.0131], ["Si", 0.1654, 0.6664, 0.0545], ["Si", 0.3328, 0.0004, 0.0543], ["Si", 0.1651, 0.1662, 0.0537], ["Si", 0.3331, 0.4993, 0.0551], ["Si", 0.4996, 0.8336, 0.0548], ["Si", 0.5005, 0.333, 0.0549], ["Si", 0.6658, 0.6657, 0.0545], ["Si", 0.8333, 0.0001, 0.0551], ["Si", 0.6664, 0.1668, 0.055], ["Si", 0.8332, 0.4998, 0.0549], ["Si", 0.9992, 0.8331, 0.0547], ["Si", 1.0, 0.334, 0.0544], ["C", 0.1667, 0.5, 0.0683], ["C", 0.3333, 0.8333, 0.0683], ["C", 0.1667, 1.0, 0.0683], ["C", 0.3333, 0.3333, 0.0683], ["C", 0.5, 0.6667, 0.0683], ["C", 0.5, 0.1667, 0.0683], ["C", 0.6667, 0.5, 0.0683], ["C", 0.8333, 0.8333, 0.0683], ["C", 0.6667, 1.0, 0.0683], ["C", 0.8333, 0.3333, 0.0683], ["C", 0.0, 0.6667, 0.0683], ["C", 0.0, 0.1667, 0.0683], ["Si", 0.1667, 0.5, 0.1095], ["Si", 0.3333, 0.8333, 0.1095], ["Si", 0.1667, 1.0, 0.1095], ["Si", 0.3333, 0.3333, 0.1095], ["Si", 0.5, 0.6667, 0.1095], ["Si", 0.5, 0.1667, 0.1095], ["Si", 0.6667, 0.5, 0.1095], ["Si", 0.8333, 0.8333, 0.1095], ["Si", 0.6667, 1.0, 0.1095], ["Si", 0.8333, 0.3333, 0.1095], ["Si", 0.0, 0.6667, 0.1095], ["Si", 0.0, 0.1667, 0.1095], ["C", 0.1667, 0.6667, 0.1233], ["C", 0.3333, 0.0, 0.1233], ["C", 0.1667, 0.1667, 0.1233], ["C", 0.3333, 0.5, 0.1233], ["C", 0.5, 0.8333, 0.1233], ["C", 0.5, 0.3333, 0.1233], ["C", 0.6667, 0.6667, 0.1233], ["C", 0.8333, 0.0, 0.1233], ["C", 0.6667, 0.1667, 0.1233], ["C", 0.8333, 0.5, 0.1233], ["C", 0.0, 0.8333, 0.1233], ["C", 0.0, 0.3333, 0.1233], ["Si", 0.1667, 0.6667, 0.1643], ["Si", 0.3333, 0.0, 0.1643], ["Si", 0.1667, 0.1667, 0.1643], ["Si", 0.3333, 0.5, 0.1643], ["Si", 0.5, 0.8333, 0.1643], ["Si", 0.5, 0.3333, 0.1643], ["Si", 0.6667, 0.6667, 0.1643], ["Si", 0.8333, 0.0, 0.1643], ["Si", 0.6667, 0.1667, 0.1643], ["Si", 0.8333, 0.5, 0.1643], ["Si", 0.0, 0.8333, 0.1643], ["Si", 0.0, 0.3333, 0.1643], ["C", 1.0, 0.5, 0.1779], ["C", 0.1667, 0.8333, 0.1779], ["C", 0.0, 0.0, 0.1779], ["C", 0.1667, 0.3333, 0.1779], ["C", 0.3333, 0.6667, 0.1779], ["C", 0.3333, 0.1667, 0.1779], ["C", 0.5, 0.5, 0.1779], ["C", 0.6667, 0.8333, 0.1779], ["C", 0.5, 1.0, 0.1779], ["C", 0.6667, 0.3333, 0.1779], ["C", 0.8333, 0.6667, 0.1779], ["C", 0.8333, 0.1667, 0.1779], ["Si", 1.0, 0.5, 0.2191], ["Si", 0.1667, 0.8333, 0.2191], ["Si", 0.0, 0.0, 0.2191], ["Si", 0.1667, 0.3333, 0.2191], ["Si", 0.3333, 0.6667, 0.2191], ["Si", 0.3333, 0.1667, 0.2191], ["Si", 0.5, 0.5, 0.2191], ["Si", 0.6667, 0.8333, 0.2191], ["Si", 0.5, 1.0, 0.2191], ["Si", 0.6667, 0.3333, 0.2191], ["Si", 0.8333, 0.6667, 0.2191], ["Si", 0.8333, 0.1667, 0.2191], ["C", 0.1667, 0.6667, 0.2328], ["C", 0.3333, 0.0, 0.2328], ["C", 0.1667, 0.1667, 0.2328], ["C", 0.3333, 0.5, 0.2328], ["C", 0.5, 0.8333, 0.2328], ["C", 0.5, 0.3333, 0.2328], ["C", 0.6667, 0.6667, 0.2328], ["C", 0.8333, 0.0, 0.2328], ["C", 0.6667, 0.1667, 0.2328], ["C", 0.8333, 0.5, 0.2328], ["C", 0.0, 0.8333, 0.2328], ["C", 0.0, 0.3333, 0.2328], ["H", 0.1667, 0.6667, 0.2561], ["H", 0.3333, 0.0, 0.2561], ["H", 0.1667, 0.1667, 0.2561], ["H", 0.3333, 0.5, 0.2561], ["H", 0.5, 0.8333, 0.2561], ["H", 0.5, 0.3333, 0.2561], ["H", 0.6667, 0.6667, 0.2561], ["H", 0.8333, 0.0, 0.2561], ["H", 0.6667, 0.1667, 0.2561], ["H", 0.8333, 0.5, 0.2561], ["H", 0.0, 0.8333, 0.2561], ["H", 0.0, 0.3333, 0.2561], ["Al", 0.4731, 0.2654, 0.7757], ["O", 0.463, 0.6357, 0.734], ["B", 0.2507, 0.5172, 0.9515], ["O", 0.6796, 0.8438, 0.9655], ["Al", 0.3101, 0.529, 0.7095], ["O", 0.837, 0.6565, 0.9644], ["O", 0.3568, 0.3304, 0.9217], ["O", 0.3988, 0.5476, 0.6733], ["O", 0.0535, 0.8978, 0.8689], ["O", 0.3785, 0.1823, 0.6312], ["O", 0.8794, 0.7937, 0.743], ["Al", 0.8687, 0.568, 0.8855], ["O", 0.7006, 0.0441, 0.6728], ["Al", 0.5356, 0.0126, 0.6978], ["O", 0.112, 0.9724, 0.9183], ["O", 0.9699, 0.617, 0.7748], ["O", 0.9646, 0.5987, 0.7147], ["B", 0.1899, 0.2205, 0.8565], ["B", 0.193, 0.2368, 0.7789], ["O", 0.3495, 0.202, 0.964], ["O", 0.1484, 0.8346, 0.9646], ["B", 0.7652, 0.8101, 0.7465], ["O", 0.0969, 0.2681, 0.7929], ["O", 0.7514, 0.575, 0.861], ["B", 0.116, 0.9936, 0.8902], ["O", 0.3863, 0.0673, 0.7832], ["Al", 0.7164, 0.5066, 0.8269], ["O", 0.4437, 0.1905, 0.8989], ["O", 0.3372, 0.924, 0.6745], ["O", 0.579, 0.3288, 0.8111], ["O", 0.6771, 0.8882, 0.6318], ["O", 0.5052, 0.5109, 0.6315], ["O", 0.879, 0.86, 0.8134], ["O", 0.9601, 0.4834, 0.6301], ["O", 0.7588, 0.4113, 0.9095], ["O", 0.9456, 0.6665, 0.9177], ["O", 0.1595, 0.5183, 0.6859], ["O", 0.4125, 0.0264, 0.7241], ["O", 0.4827, 0.8215, 0.7032], ["Al", 0.2394, 0.519, 0.6531], ["O", 0.173, 0.9409, 0.8111], ["O", 0.8404, 0.4696, 0.6735], ["O", 0.2162, 0.1584, 0.8831], ["O", 0.1474, 0.0238, 0.6965], ["B", 0.7052, 0.0106, 0.8397], ["O", 0.8936, 0.3654, 0.7779], ["O", 0.6974, 0.8366, 0.7239], ["O", 0.4645, 0.9834, 0.6306], ["O", 0.8818, 0.4953, 0.8189], ["B", 0.5369, 0.2275, 0.8342], ["O", 0.7097, 0.8122, 0.7746], ["O", 0.5635, 0.1995, 0.6863], ["O", 0.321, 0.6455, 0.9663], ["Al", 0.3489, 0.6423, 0.7647], ["O", 0.9261, 0.8519, 0.6752], ["O", 0.942, 0.9481, 0.9631], ["O", 0.175, 0.8402, 0.7392], ["O", 0.9847, 0.9722, 0.6304], ["Al", 0.5222, 0.2654, 0.6556], ["O", 0.5108, 0.0173, 0.9651], ["B", 0.5495, 0.7714, 0.72], ["B", 0.7677, 0.7585, 0.7989], ["O", 0.2646, 0.3631, 0.8509], ["B", 0.9221, 0.8432, 0.6461], ["Al", 0.9146, 0.2332, 0.8022], ["Al", 0.2456, 0.9447, 0.7056], ["Al", 0.0377, 0.9432, 0.8333], ["O", 0.1798, 0.3818, 0.9631], ["O", 0.7009, 0.6146, 0.8003], ["O", 0.4876, 0.7958, 0.9097], ["Al", 0.5629, 0.3114, 0.7169], ["B", 0.918, 0.4944, 0.7891], ["O", 0.9873, 0.5265, 0.8664], ["B", 0.3133, 0.0354, 0.8109], ["B", 0.4699, 0.4845, 0.6608], ["O", 0.3145, 0.6674, 0.6302], ["O", 0.199, 0.8562, 0.6305], ["O", 0.6557, 0.1192, 0.913], ["B", 0.3445, 0.2275, 0.9024], ["O", 0.635, 0.2622, 0.8553], ["O", 0.0434, 0.4124, 0.8265], ["O", 0.6252, 0.281, 0.7523], ["Al", 0.8429, 0.5097, 0.9434], ["Al", 0.3514, 0.9332, 0.7568], ["O", 0.9807, 0.4985, 0.9633], ["O", 0.0893, 0.1235, 0.839], ["B", 0.976, 0.4771, 0.8399], ["Al", 0.7642, 0.2314, 0.7504], ["Al", 0.0494, 0.4862, 0.7167], ["O", 0.6788, 0.084, 0.7244], ["O", 0.9065, 0.3069, 0.7198], ["Al", 0.6686, 0.1594, 0.9507], ["O", 0.4453, 0.8411, 0.7672], ["O", 0.856, 0.7089, 0.6317], ["Al", 0.6634, 0.9589, 0.9029], ["O", 0.8205, 0.149, 0.63], ["O", 0.4005, 0.1076, 0.8341], ["B", 0.7306, 0.0228, 0.6451], ["O", 0.1714, 0.3621, 0.632], ["O", 0.4999, 0.3928, 0.6749], ["O", 0.8206, 0.1603, 0.9653], ["O", 0.6856, 0.332, 0.9638], ["B", 0.0099, 0.9888, 0.6896], ["O", 0.6931, 0.356, 0.6319], ["O", 0.7086, 0.4908, 0.7131], ["O", 0.4075, 0.282, 0.7371], ["B", 0.2692, 0.266, 0.7327], ["Al", 0.9897, 0.72, 0.7452], ["B", 0.8362, 0.4403, 0.6455], ["O", 0.3266, 0.2872, 0.7907], ["Al", 0.6251, 0.2472, 0.8932], ["B", 0.8303, 0.522, 0.7003], ["O", 0.2763, 0.5463, 0.9211], ["Al", 0.8315, 0.1262, 0.7029], ["O", 0.2031, 0.5624, 0.7393], ["O", 0.8215, 0.1413, 0.8325], ["B", 0.3303, 0.9168, 0.6451], ["B", 0.3838, 0.6763, 0.9164], ["B", 0.3948, 0.3323, 0.9502], ["O", 0.6863, 0.9619, 0.8672], ["Al", 0.6318, 0.9311, 0.7835], ["O", 0.7993, 0.9482, 0.9221], ["O", 0.7767, 0.1061, 0.775], ["O", 0.3199, 0.5634, 0.7975], ["O", 0.603, 0.9228, 0.8196], ["Al", 0.2132, 0.417, 0.819], ["O", 0.4746, 0.4656, 0.9641], ["O", 0.16, 0.1757, 0.7516], ["O", 0.2489, 0.3465, 0.7135], ["Al", 0.0161, 0.8213, 0.9407], ["O", 0.9558, 0.0756, 0.695], ["B", 0.8059, 0.9206, 0.9499]]}, "structure_after_r2scan": {"lattice_angstrom": [[9.228, 5.328, 0.0], [-9.228, 5.328, 0.0], [0.0, 0.0, 45.968]], "sites_fractional": [["Si", 0.9963, 0.4989, 0.5949], ["Si", 0.1734, 0.8371, 0.5954], ["Si", 0.0014, 0.9975, 0.5958], ["Si", 0.1695, 0.3374, 0.5974], ["Si", 0.3321, 0.6657, 0.596], ["Si", 0.3426, 0.1704, 0.5974], ["Si", 0.5033, 0.5045, 0.5958], ["Si", 0.6693, 0.8426, 0.5961], ["Si", 0.4943, 0.997, 0.5952], ["Si", 0.6718, 0.3374, 0.5943], ["Si", 0.8387, 0.676, 0.5959], ["Si", 0.8352, 0.1646, 0.5948], ["C", 0.1651, 0.6658, 0.5825], ["C", 0.3348, 0.0034, 0.5812], ["C", 0.1705, 0.1684, 0.585], ["C", 0.3357, 0.5012, 0.5822], ["C", 0.4994, 0.8336, 0.5824], ["C", 0.5049, 0.338, 0.5825], ["C", 0.6697, 0.6735, 0.5835], ["C", 0.8375, 0.0014, 0.5813], ["C", 0.6662, 0.1663, 0.583], ["C", 0.8338, 0.5055, 0.582], ["C", 0.0061, 0.8354, 0.5817], ["C", 0.0005, 0.3337, 0.5826], ["Si", 0.166, 0.6663, 0.5414], ["Si", 0.3332, 0.0007, 0.5409], ["Si", 0.1675, 0.1669, 0.5424], ["Si", 0.3337, 0.5001, 0.5415], ["Si", 0.4997, 0.8329, 0.5414], ["Si", 0.5006, 0.3339, 0.5414], ["Si", 0.6671, 0.6682, 0.5417], ["Si", 0.8342, 1.0, 0.5409], ["Si", 0.6658, 0.1661, 0.5413], ["Si", 0.8332, 0.5015, 0.541], ["Si", 0.0014, 0.8336, 0.5411], ["Si", 0.0004, 0.3332, 0.5414], ["C", 0.1667, 0.5, 0.5278], ["C", 0.3333, 0.8333, 0.5278], ["C", 0.1667, 1.0, 0.5278], ["C", 0.3333, 0.3333, 0.5278], ["C", 0.5, 0.6667, 0.5278], ["C", 0.5, 0.1667, 0.5278], ["C", 0.6667, 0.5, 0.5278], ["C", 0.8333, 0.8333, 0.5278], ["C", 0.6667, 1.0, 0.5278], ["C", 0.8333, 0.3333, 0.5278], ["C", 0.0, 0.6667, 0.5278], ["C", 0.0, 0.1667, 0.5278], ["Si", 0.1667, 0.5, 0.4866], ["Si", 0.3333, 0.8333, 0.4866], ["Si", 0.1667, 1.0, 0.4866], ["Si", 0.3333, 0.3333, 0.4866], ["Si", 0.5, 0.6667, 0.4866], ["Si", 0.5, 0.1667, 0.4866], ["Si", 0.6667, 0.5, 0.4866], ["Si", 0.8333, 0.8333, 0.4866], ["Si", 0.6667, 1.0, 0.4866], ["Si", 0.8333, 0.3333, 0.4866], ["Si", 0.0, 0.6667, 0.4866], ["Si", 0.0, 0.1667, 0.4866], ["C", 0.1667, 0.6667, 0.4729], ["C", 0.3333, 0.0, 0.4729], ["C", 0.1667, 0.1667, 0.4729], ["C", 0.3333, 0.5, 0.4729], ["C", 0.5, 0.8333, 0.4729], ["C", 0.5, 0.3333, 0.4729], ["C", 0.6667, 0.6667, 0.4729], ["C", 0.8333, 0.0, 0.4729], ["C", 0.6667, 0.1667, 0.4729], ["C", 0.8333, 0.5, 0.4729], ["C", 0.0, 0.8333, 0.4729], ["C", 0.0, 0.3333, 0.4729], ["Si", 0.1667, 0.6667, 0.4318], ["Si", 0.3333, 0.0, 0.4318], ["Si", 0.1667, 0.1667, 0.4318], ["Si", 0.3333, 0.5, 0.4318], ["Si", 0.5, 0.8333, 0.4318], ["Si", 0.5, 0.3333, 0.4318], ["Si", 0.6667, 0.6667, 0.4318], ["Si", 0.8333, 0.0, 0.4318], ["Si", 0.6667, 0.1667, 0.4318], ["Si", 0.8333, 0.5, 0.4318], ["Si", 0.0, 0.8333, 0.4318], ["Si", 0.0, 0.3333, 0.4318], ["C", 1.0, 0.5, 0.4183], ["C", 0.1667, 0.8333, 0.4183], ["C", 0.0, 0.0, 0.4183], ["C", 0.1667, 0.3333, 0.4183], ["C", 0.3333, 0.6667, 0.4183], ["C", 0.3333, 0.1667, 0.4183], ["C", 0.5, 0.5, 0.4183], ["C", 0.6667, 0.8333, 0.4183], ["C", 0.5, 1.0, 0.4183], ["C", 0.6667, 0.3333, 0.4183], ["C", 0.8333, 0.6667, 0.4183], ["C", 0.8333, 0.1667, 0.4183], ["Si", 1.0, 0.5, 0.3771], ["Si", 0.1667, 0.8333, 0.3771], ["Si", 0.0, 0.0, 0.3771], ["Si", 0.1667, 0.3333, 0.3771], ["Si", 0.3333, 0.6667, 0.3771], ["Si", 0.3333, 0.1667, 0.3771], ["Si", 0.5, 0.5, 0.3771], ["Si", 0.6667, 0.8333, 0.3771], ["Si", 0.5, 1.0, 0.3771], ["Si", 0.6667, 0.3333, 0.3771], ["Si", 0.8333, 0.6667, 0.3771], ["Si", 0.8333, 0.1667, 0.3771], ["C", 0.1667, 0.6667, 0.3633], ["C", 0.3333, 0.0, 0.3633], ["C", 0.1667, 0.1667, 0.3633], ["C", 0.3333, 0.5, 0.3633], ["C", 0.5, 0.8333, 0.3633], ["C", 0.5, 0.3333, 0.3633], ["C", 0.6667, 0.6667, 0.3633], ["C", 0.8333, 0.0, 0.3633], ["C", 0.6667, 0.1667, 0.3633], ["C", 0.8333, 0.5, 0.3633], ["C", 0.0, 0.8333, 0.3633], ["C", 0.0, 0.3333, 0.3633], ["H", 0.1667, 0.6667, 0.3401], ["H", 0.3333, 0.0, 0.3401], ["H", 0.1667, 0.1667, 0.3401], ["H", 0.3333, 0.5, 0.3401], ["H", 0.5, 0.8333, 0.3401], ["H", 0.5, 0.3333, 0.3401], ["H", 0.6667, 0.6667, 0.3401], ["H", 0.8333, 0.0, 0.3401], ["H", 0.6667, 0.1667, 0.3401], ["H", 0.8333, 0.5, 0.3401], ["H", 0.0, 0.8333, 0.3401], ["H", 0.0, 0.3333, 0.3401], ["Si", 0.9961, 0.498, 0.9992], ["Si", 0.1628, 0.8308, 0.9998], ["Si", 0.9887, 0.9895, 0.9999], ["Si", 0.1647, 0.3379, 0.9995], ["Si", 0.3298, 0.6628, 0.0019], ["Si", 0.3333, 0.1667, 0.9998], ["Si", 0.495, 0.4915, 1.0], ["Si", 0.6652, 0.8323, 0.001], ["Si", 0.4975, 0.9995, 0.0003], ["Si", 0.6681, 0.3307, 0.001], ["Si", 0.832, 0.6624, 0.0002], ["Si", 0.8319, 0.1643, 0.001], ["C", 0.1639, 0.6644, 0.0137], ["C", 0.33, 0.9989, 0.0132], ["C", 0.1611, 0.1642, 0.0108], ["C", 0.3329, 0.4971, 0.0145], ["C", 0.4972, 0.831, 0.0133], ["C", 0.5004, 0.3304, 0.0141], ["C", 0.6627, 0.6619, 0.0124], ["C", 0.8309, 0.998, 0.0148], ["C", 0.6655, 0.1648, 0.0148], ["C", 0.8312, 0.4979, 0.0143], ["C", 0.9963, 0.83, 0.0142], ["C", 0.9987, 0.3328, 0.0135], ["Si", 0.1656, 0.6661, 0.0546], ["Si", 0.3328, 0.0, 0.0544], ["Si", 0.165, 0.1659, 0.0538], ["Si", 0.3333, 0.4992, 0.0551], ["Si", 0.4995, 0.8331, 0.0547], ["Si", 0.5006, 0.3328, 0.0549], ["Si", 0.6657, 0.6652, 0.0543], ["Si", 0.8332, 0.9998, 0.0552], ["Si", 0.6665, 0.1666, 0.0551], ["Si", 0.8331, 0.4996, 0.0549], ["Si", 0.9992, 0.8326, 0.0548], ["Si", 0.9999, 0.3335, 0.0546], ["C", 0.1667, 0.5, 0.0683], ["C", 0.3333, 0.8333, 0.0683], ["C", 0.1667, 1.0, 0.0683], ["C", 0.3333, 0.3333, 0.0683], ["C", 0.5, 0.6667, 0.0683], ["C", 0.5, 0.1667, 0.0683], ["C", 0.6667, 0.5, 0.0683], ["C", 0.8333, 0.8333, 0.0683], ["C", 0.6667, 1.0, 0.0683], ["C", 0.8333, 0.3333, 0.0683], ["C", 0.0, 0.6667, 0.0683], ["C", 0.0, 0.1667, 0.0683], ["Si", 0.1667, 0.5, 0.1095], ["Si", 0.3333, 0.8333, 0.1095], ["Si", 0.1667, 1.0, 0.1095], ["Si", 0.3333, 0.3333, 0.1095], ["Si", 0.5, 0.6667, 0.1095], ["Si", 0.5, 0.1667, 0.1095], ["Si", 0.6667, 0.5, 0.1095], ["Si", 0.8333, 0.8333, 0.1095], ["Si", 0.6667, 1.0, 0.1095], ["Si", 0.8333, 0.3333, 0.1095], ["Si", 0.0, 0.6667, 0.1095], ["Si", 0.0, 0.1667, 0.1095], ["C", 0.1667, 0.6667, 0.1233], ["C", 0.3333, 0.0, 0.1233], ["C", 0.1667, 0.1667, 0.1233], ["C", 0.3333, 0.5, 0.1233], ["C", 0.5, 0.8333, 0.1233], ["C", 0.5, 0.3333, 0.1233], ["C", 0.6667, 0.6667, 0.1233], ["C", 0.8333, 0.0, 0.1233], ["C", 0.6667, 0.1667, 0.1233], ["C", 0.8333, 0.5, 0.1233], ["C", 0.0, 0.8333, 0.1233], ["C", 0.0, 0.3333, 0.1233], ["Si", 0.1667, 0.6667, 0.1643], ["Si", 0.3333, 0.0, 0.1643], ["Si", 0.1667, 0.1667, 0.1643], ["Si", 0.3333, 0.5, 0.1643], ["Si", 0.5, 0.8333, 0.1643], ["Si", 0.5, 0.3333, 0.1643], ["Si", 0.6667, 0.6667, 0.1643], ["Si", 0.8333, 0.0, 0.1643], ["Si", 0.6667, 0.1667, 0.1643], ["Si", 0.8333, 0.5, 0.1643], ["Si", 0.0, 0.8333, 0.1643], ["Si", 0.0, 0.3333, 0.1643], ["C", 1.0, 0.5, 0.1779], ["C", 0.1667, 0.8333, 0.1779], ["C", 0.0, 0.0, 0.1779], ["C", 0.1667, 0.3333, 0.1779], ["C", 0.3333, 0.6667, 0.1779], ["C", 0.3333, 0.1667, 0.1779], ["C", 0.5, 0.5, 0.1779], ["C", 0.6667, 0.8333, 0.1779], ["C", 0.5, 1.0, 0.1779], ["C", 0.6667, 0.3333, 0.1779], ["C", 0.8333, 0.6667, 0.1779], ["C", 0.8333, 0.1667, 0.1779], ["Si", 1.0, 0.5, 0.2191], ["Si", 0.1667, 0.8333, 0.2191], ["Si", 0.0, 0.0, 0.2191], ["Si", 0.1667, 0.3333, 0.2191], ["Si", 0.3333, 0.6667, 0.2191], ["Si", 0.3333, 0.1667, 0.2191], ["Si", 0.5, 0.5, 0.2191], ["Si", 0.6667, 0.8333, 0.2191], ["Si", 0.5, 1.0, 0.2191], ["Si", 0.6667, 0.3333, 0.2191], ["Si", 0.8333, 0.6667, 0.2191], ["Si", 0.8333, 0.1667, 0.2191], ["C", 0.1667, 0.6667, 0.2328], ["C", 0.3333, 0.0, 0.2328], ["C", 0.1667, 0.1667, 0.2328], ["C", 0.3333, 0.5, 0.2328], ["C", 0.5, 0.8333, 0.2328], ["C", 0.5, 0.3333, 0.2328], ["C", 0.6667, 0.6667, 0.2328], ["C", 0.8333, 0.0, 0.2328], ["C", 0.6667, 0.1667, 0.2328], ["C", 0.8333, 0.5, 0.2328], ["C", 0.0, 0.8333, 0.2328], ["C", 0.0, 0.3333, 0.2328], ["H", 0.1667, 0.6667, 0.2561], ["H", 0.3333, 0.0, 0.2561], ["H", 0.1667, 0.1667, 0.2561], ["H", 0.3333, 0.5, 0.2561], ["H", 0.5, 0.8333, 0.2561], ["H", 0.5, 0.3333, 0.2561], ["H", 0.6667, 0.6667, 0.2561], ["H", 0.8333, 0.0, 0.2561], ["H", 0.6667, 0.1667, 0.2561], ["H", 0.8333, 0.5, 0.2561], ["H", 0.0, 0.8333, 0.2561], ["H", 0.0, 0.3333, 0.2561], ["Al", 0.4811, 0.2335, 0.777], ["O", 0.4745, 0.6114, 0.7334], ["B", 0.2535, 0.5122, 0.9518], ["O", 0.6825, 0.8449, 0.9657], ["Al", 0.3192, 0.5021, 0.7093], ["O", 0.8422, 0.6542, 0.9643], ["O", 0.3558, 0.3177, 0.9216], ["O", 0.406, 0.5342, 0.6732], ["O", 0.0611, 0.876, 0.8701], ["O", 0.3818, 0.1786, 0.6318], ["O", 0.8907, 0.7681, 0.7438], ["Al", 0.8759, 0.5496, 0.8859], ["O", 0.7104, 0.0303, 0.673], ["Al", 0.5457, 0.9907, 0.6975], ["O", 0.1072, 0.958, 0.9193], ["O", 0.9846, 0.5924, 0.7754], ["O", 0.9722, 0.5734, 0.7155], ["B", 0.2001, 0.1952, 0.8558], ["B", 0.2058, 0.2146, 0.7797], ["O", 0.3481, 0.1962, 0.9645], ["O", 0.1491, 0.829, 0.9653], ["B", 0.7765, 0.7848, 0.7471], ["O", 0.113, 0.2517, 0.7937], ["O", 0.7546, 0.5491, 0.8614], ["B", 0.1192, 0.9747, 0.8911], ["O", 0.3949, 0.035, 0.7841], ["Al", 0.7239, 0.4779, 0.8276], ["O", 0.4518, 0.1832, 0.9], ["O", 0.3412, 0.8989, 0.6747], ["O", 0.5868, 0.2993, 0.8119], ["O", 0.679, 0.8802, 0.6315], ["O", 0.5125, 0.5096, 0.6309], ["O", 0.8909, 0.8295, 0.814], ["O", 0.9632, 0.4809, 0.6305], ["O", 0.7656, 0.3955, 0.9103], ["O", 0.9477, 0.652, 0.9179], ["O", 0.1684, 0.4976, 0.687], ["O", 0.4235, 0.0014, 0.7246], ["O", 0.4959, 0.8017, 0.7035], ["Al", 0.2487, 0.5121, 0.6534], ["O", 0.1852, 0.9028, 0.8132], ["O", 0.8411, 0.4433, 0.6744], ["O", 0.2211, 0.1375, 0.8834], ["O", 0.1555, 0.0008, 0.6993], ["B", 0.7192, 0.9991, 0.8399], ["O", 0.903, 0.34, 0.779], ["O", 0.7084, 0.8127, 0.7248], ["O", 0.4677, 0.9789, 0.631], ["O", 0.8911, 0.4711, 0.8196], ["B", 0.5467, 0.1986, 0.8349], ["O", 0.7217, 0.7853, 0.7753], ["O", 0.5625, 0.1771, 0.6863], ["O", 0.3201, 0.6412, 0.9662], ["Al", 0.3649, 0.6167, 0.7646], ["O", 0.9395, 0.8391, 0.675], ["O", 0.9436, 0.9466, 0.9643], ["O", 0.1871, 0.8129, 0.7397], ["O", 0.983, 0.9648, 0.6309], ["Al", 0.5271, 0.2539, 0.656], ["O", 0.511, 0.0166, 0.9656], ["B", 0.5614, 0.7485, 0.7198], ["B", 0.7798, 0.7292, 0.7992], ["O", 0.2755, 0.3385, 0.8509], ["B", 0.9262, 0.8343, 0.646], ["Al", 0.9302, 0.2107, 0.8017], ["Al", 0.2552, 0.9206, 0.7063], ["Al", 0.0506, 0.914, 0.8337], ["O", 0.1806, 0.3777, 0.9636], ["O", 0.7109, 0.5852, 0.8004], ["O", 0.4956, 0.7854, 0.9098], ["Al", 0.5715, 0.2758, 0.7192], ["B", 0.9293, 0.4702, 0.79], ["O", 0.9953, 0.5067, 0.8673], ["B", 0.3245, 0.0007, 0.812], ["B", 0.4825, 0.4782, 0.66], ["O", 0.3185, 0.6621, 0.631], ["O", 0.2018, 0.8507, 0.631], ["O", 0.6579, 0.1061, 0.9141], ["B", 0.3485, 0.2152, 0.9029], ["O", 0.644, 0.2382, 0.8563], ["O", 0.0649, 0.4043, 0.8271], ["O", 0.6329, 0.2471, 0.7544], ["Al", 0.8442, 0.4998, 0.9439], ["Al", 0.3642, 0.9054, 0.757], ["O", 0.9825, 0.4939, 0.9642], ["O", 0.1051, 0.096, 0.8377], ["B", 0.99, 0.46, 0.8407], ["Al", 0.7768, 0.2059, 0.7513], ["Al", 0.0609, 0.4654, 0.7178], ["O", 0.6896, 0.064, 0.7244], ["O", 0.9183, 0.2865, 0.7208], ["Al", 0.6699, 0.1544, 0.9512], ["O", 0.4607, 0.8157, 0.7674], ["O", 0.8563, 0.7007, 0.6316], ["Al", 0.6705, 0.9506, 0.9034], ["O", 0.8213, 0.1434, 0.6302], ["O", 0.4128, 0.0754, 0.8349], ["B", 0.7354, 0.0142, 0.6446], ["O", 0.1742, 0.3565, 0.6322], ["O", 0.5214, 0.3934, 0.6739], ["O", 0.8213, 0.1568, 0.9659], ["O", 0.6872, 0.3286, 0.9643], ["B", 0.0215, 0.9714, 0.6907], ["O", 0.6961, 0.348, 0.6321], ["O", 0.7159, 0.4556, 0.7162], ["O", 0.4163, 0.2513, 0.7385], ["B", 0.2806, 0.2402, 0.7329], ["Al", 0.0012, 0.6954, 0.746], ["B", 0.8382, 0.429, 0.6458], ["O", 0.3362, 0.2554, 0.7917], ["Al", 0.6307, 0.2331, 0.8939], ["B", 0.8355, 0.4929, 0.7017], ["O", 0.2829, 0.5376, 0.9214], ["Al", 0.8429, 0.1095, 0.7028], ["O", 0.2144, 0.5336, 0.7403], ["O", 0.8379, 0.1287, 0.8326], ["B", 0.3333, 0.9045, 0.6452], ["B", 0.3909, 0.666, 0.916], ["B", 0.3937, 0.325, 0.9503], ["O", 0.6939, 0.9566, 0.8677], ["Al", 0.648, 0.9069, 0.7836], ["O", 0.8071, 0.9415, 0.9222], ["O", 0.7951, 0.0806, 0.7748], ["O", 0.3433, 0.541, 0.7975], ["O", 0.6206, 0.9075, 0.8196], ["Al", 0.2286, 0.4007, 0.8196], ["O", 0.4718, 0.4593, 0.964], ["O", 0.1694, 0.1573, 0.7522], ["O", 0.2677, 0.3224, 0.7131], ["Al", 0.0134, 0.8051, 0.9414], ["O", 0.9671, 0.0579, 0.6964], ["B", 0.811, 0.9181, 0.9504]]}, "definitions": "The barrier for holes is the channel's valence edge less the insulator's, and that for electrons is the insulator's conduction edge less the channel's. By our own rule, the glass's valence edge passes over one filled level for every 20 anions, which in oxides usually puts it 0.2 to 0.7 eV under the highest, and with nitrogen can put it further. Its conduction edge passes over up to as many empty levels that are spread over fewer than ten atoms.", "run_times": ["r²SCAN and HSE06 on the channel's crystal (8 atoms): 8 s on 16 vCPUs (Intel Xeon).", "melt, quench and vibrations of the glass with PET-MAD, 6 runs (130 atoms): 977 to 2,703 s each on 4 vCPUs (AMD EPYC, Intel Xeon).", "r²SCAN relaxation of the glass in the DFT code, 6 runs (130 atoms): 220 to 573 s each on 16 vCPUs (AMD EPYC, Intel Xeon).", "levels of the glass in the DFT code, once with HSE06 and twice with dielectric-dependent PBE0, 6 runs (130 atoms): 246 to 554 s each on 16 vCPUs (AMD EPYC, Intel Xeon).", "melt and quench of the insulator on the channel with PET-MAD, 10 runs (300 atoms): 1,374 to 2,639 s each on 16 vCPUs (AMD EPYC, Intel Xeon).", "r²SCAN relaxation of the stack in the DFT code, 10 runs (396 atoms): 157 to 481 s each on 16 vCPUs (AMD EPYC, Intel Xeon)."]}